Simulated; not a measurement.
{"formula": "CaY2Zn3", "space_group": "P4/mmm", "property": "relaxed structure and formation energy", "method": {"name": "r²SCAN", "program": "dft", "known_error": "On alloys and other crystals with few anions or none in our tests, it missed measured formation enthalpies by 0.05 eV per atom and volumes by 1.5% on average. Its competing phases and elements may have used one too. Put on one zero, their energies agreed within 0.13 meV per atom in nine of ten, but about one magnetic run in fifty ended in another state."}, "notes": ["A learned potential took the relaxation's first steps, and DFT finished it. No distortion of lower symmetry was looked for, except any that an order of spins or orbitals brings, so the crystal may be unstable against one.", "The hull is built from a list of measured and predicted phases of these elements, in the same method. Most of those were relaxed by a learned potential and then loosely by DFT, which in a few left the potential's cell as it was.", "In our tests the cohesive energies of 22 transition metals missed by 0.4 eV per atom on average, and a compound carries its elements' errors in proportion.", "The states at the Fermi level are averaged over about 0.1 eV.", "A label such as Zn1 counts that element's sites, in the structure's order.", "The formation energy is relative to fcc Ca, hcp Y (ferromagnetic in r²SCAN, unlike the real metal; the moments lower that metal by about 40 meV per Y atom) and hcp Zn.", "Our list of phases has no other structure of this formula, so none was compared."], "values": {"formation_energy_eV_per_atom": -0.343, "energy_above_hull_meV_per_atom": 12, "cohesive_energy_eV_per_atom": 2.8, "band_gap_eV": 0.0, "states_at_fermi_level_per_eV_per_atom": 0.7, "unenhanced_sommerfeld_coefficient_mJ_per_K2_per_mol_of_atoms": 1.64, "density_g_per_cm3": 4.94, "volume_Å3_per_atom": 23.19, "magnetic_order": "none", "dimensions_of_bonding": 3, "is_polar": false, "nearest_neighbours_Å": {"Y–Zn": 3.05, "Ca–Zn": 3.2}, "neighbours": {"Ca": "8 Zn at 3.20 Å, 4 Ca at 3.59 Å and 2 Y at 3.63 Å", "Y": "8 Zn (4 at 3.05 and 4 at 3.09 Å), 5 Y (1 at 3.53 and 4 at 3.59 Å) and 1 Ca at 3.63 Å", "Zn1": "8 Y at 3.09 Å", "Zn2": "4 Y at 3.05 Å and 4 Ca at 3.20 Å"}, "shortest_distances_of_other_pairs_Å": {"Zn–Zn": 3.45}, "lowest_mixture_of_other_formulas": [{"formula": "YZn2", "space_group": "Imma", "share_of_atoms": 0.5, "formation_energy_eV_per_atom": -0.453, "structure_is_by_analogy": true}, {"formula": "YZn", "space_group": "Pm-3m", "share_of_atoms": 0.333, "formation_energy_eV_per_atom": -0.385, "structure_is_from": "the Materials Project"}, {"formula": "Ca", "share_of_atoms": 0.167}], "energy_above_that_mixture_meV_per_atom": 12}, "structure": {"cell": {"a": 3.591, "c": 10.79}, "sites": [["Ca", "1a", 0, 0, 0], ["Y", "2g", 0, 0, 0.3365], ["Zn", "1d", 0.5, 0.5, 0.5], ["Zn", "2h", 0.5, 0.5, 0.1805]], "relaxed_in": "r²SCAN", "before_relaxation": {"source": "a calculated one from the Alexandria database", "space_group": "P4/mmm", "cell": {"a": 3.601, "c": 10.91}, "sites": [["Ca", "1a", 0, 0, 0], ["Y", "2g", 0, 0, 0.3376], ["Zn", "1d", 0.5, 0.5, 0.5], ["Zn", "2h", 0.5, 0.5, 0.1798]]}}, "notes_on_the_results": {"notes": ["The relaxed crystal is itself among the listed phases, one from Alexandria.", "No lower state came from starting with parallel or opposed spins."]}, "run_times": {"relaxation_and_ground_state": ["The learned potential PET-MAD, first guess at the structure, which DFT may not use (6 atoms): 17 s on 4 vCPUs (AMD EPYC).", "r²SCAN single point, 11 runs: from 7 s (6 atoms, 256 k-points, light settings) to 19 s (12 atoms, 128 k-points, spin-polarised, light settings) on 4 vCPUs (AMD EPYC), summing to 2.5 min.", "r²SCAN relaxation (6 atoms, 288 k-points, 4 steps): 14 s on 4 vCPUs (AMD EPYC).", "r²SCAN relaxation (6 atoms, 588 k-points, 4 steps): 9 s on 16 vCPUs (AMD EPYC).", "r²SCAN single point with band energies (6 atoms, 324 k-points, bands at 170 k-points): 14 s on 4 vCPUs (AMD EPYC).", "Together these used 15 vCPU-minutes."]}}